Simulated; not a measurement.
{"formula": "Ti2MoCo", "space_group": "P4/mmm", "property": "plasma frequency and Fermi velocity", "method": {"name": "r²SCAN", "program": "The DFT code and BoltzTraP2 26.3.1", "known_error": "In our tests on 28 metals, its plasma frequencies missed the measured ones by 13% in the median and were mostly too high, most of all in the magnets Fe and FeSn, at 1.7 and 2.6 times the measured."}, "notes": ["BoltzTraP2 interpolated the bands from 315 irreducible k-points. The sums over the Fermi surface are at 300 K, without spin–orbit coupling. The plasma frequency is Drude's, unscreened. All electrons are taken to have one mean free path λ, which isn't calculated. Correlations that make electrons heavier are left out.", "These are the figures of the magnetic order that is given, and can change much with that order.", "The remaining notes are on the crystal's structure and ground state.", "r²SCAN puts the magnetic metals Cr, Fe and Co too low in energy beside many of their compounds, so one that has been made can seem unstable, most of all where that element is among its competing phases.", "r²SCAN can give a metal moments that are too large, or that the real one lacks, and can choose the wrong order."], "structure": {"cell": {"a": 4.328, "c": 3.077}, "sites": [["Ti", "2e", 0, 0.5, 0.5], ["Mo", "1a", 0, 0, 0], ["Co", "1c", 0.5, 0.5, 0]], "relaxed_in": "r²SCAN", "starting_structure": "a calculated one from the Open Quantum Materials Database"}, "values": {"plasma_frequency_eV": 5.41, "rms_fermi_velocity_1e5_m_per_s": 4.89, "resistivity_times_mean_free_path_1e-16_ohm_m2": 8.91, "lowest_plasma_frequency_eV": 4.82, "highest_plasma_frequency_eV": 6.43, "resistivity_times_mean_free_path_along_best_axis_1e-16_ohm_m2": 6.7, "resistivity_times_mean_free_path_along_worst_axis_1e-16_ohm_m2": 10.7, "spin_polarisation_of_current_percent": -4}, "ground_state": {"method": "r²SCAN", "program": "dft", "energy_above_hull_meV_per_atom": 62, "magnetic_order": "ferromagnetic"}, "notes_on_the_results": {"notes": ["The plasma frequency is 4.82 eV in the ab plane and 6.43 along c, with a root mean square of 5.41.", "The resistivity times λ is 10.7 × 10⁻¹⁶ Ω m² in the ab plane and 6.70 along c, with a harmonic mean of 8.91.", "The mean plasma frequency is 3.75 eV for the majority spin and 3.89 eV for the minority spin, which add in squares. In these sums the two spins have 0.38 and 0.29 states per eV and atom, with root-mean-square velocities of 4.51 and 5.35 × 10⁵ m/s. With one relaxation time, the current's spin polarisation is 4%, in favour of the minority spin."]}, "run_times": {"this_property": ["r²SCAN single point with band energies, 3 runs (4 atoms, 3,584 k-points, spin-polarised): from 6 s (bands at 135 k-points) to 14 s (bands at 320 k-points) on 16 vCPUs (AMD EPYC), summing to 30 s.", "BoltzTraP2, band interpolation and Boltzmann transport, 2 runs (4 atoms, 11 bands): 12 s (135 irreducible k-points) and 14 s (315 irreducible k-points) on 4 vCPUs (AMD EPYC).", "Together these used 9.7 vCPU-minutes."]}}